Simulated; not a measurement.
{"material": "amorphous As₁₄Se₈₆", "nominal_atomic_percent": {"As": 14.0, "Se": 86.0}, "how_its_cells_were_made": "A learned potential (a NEP) cooled 6 melts of about 100 atoms (starting temperature 1200 K) at 0.7 K/ps, under 0.3 GPa, and another, PET-MAD, annealed them. VASP, in r²SCAN+rVV10 without spin, then relaxed each glass's atoms and volume at 0 K. The melts were cooled under a load, which was chosen to bring six trial glasses near their measured densities. So fast a quench leaves more disorder than a real glass has, and the composition may really crystallise or unmix.", "cells": 6, "density": {"method": "The volume that VASP's r²SCAN+rVV10 gave after the learned potential's quench.", "known_error": "It was about 4% under the measured density in 32 chalcogenide glasses and films.", "g_per_cm3": 4.19}, "thermal_conductivity": {"method": "Calculated by the harmonic theory of Allen and Feldman, in r²SCAN+rVV10 without spin, by our plane-wave PAW DFT code. That relaxed each cell's atoms again at its volume, to 0.003 eV/Å, and found its force constants by perturbation theory, at 300 eV and Γ. They were interpolated to 4×4×4 wavevectors, with the long-ranged forces of the Born charges. A mode's diffusivity sums its couplings to the others by the heat flux, and we gave that sum's delta function a Gaussian's standard deviation of 0.35 meV, which is four spacings of the lower half of the modes. The modes have Bose–Einstein statistics, and the structure is frozen at every temperature. Anharmonicity, the long free paths of sound waves, any electrons' heat and a film's interfaces are left out.", "known_error": "It usually reads low, and it failed its check on changes. For about 35 chalcogenide glasses and films at room temperature, it gave a median of about 0.75 of the measured value, and 0.6 to 1.15 for eight in ten. Most bulk selenides read about 0.7, as did Ge₂Sb₂Te₅, the best-measured film, while one laboratory's films and two Te-rich glasses mostly read high. It followed the changes among bulk Ge–Ga–Se glasses, but among like tellurides it did worse than assuming none. Other temperatures are unchecked, and many such glasses soften or crystallise below 600 K.", "numerical_tests": "In tests on about ten chalcogenide cells, another k-point moved the value at 300 K by up to 4%, and the recommended 500 eV by about 1% at most. Leaving out the Born charges' forces lowered it by 2 to 6%. VASP's force constants, with our own sum, gave 7% more in one cell. Twice the atoms moved GeSe₂'s by −1 ± 3%.", "cautions": ["Some of these results are doubtful; see the notes after them."], "at_300_k_w_per_m_k": 0.134, "its_standard_error_over_the_cells": 0.003, "by_cell_at_300_k_w_per_m_k": {"1": 0.128, "2": 0.138, "3": 0.135, "4": 0.125, "5": 0.133, "6": 0.143}, "thermal_diffusivity_at_300_k_mm2_per_s": 0.105, "by_temperature_w_per_m_k": {"100 K": 0.123, "150 K": 0.129, "200 K": 0.131, "250 K": 0.133, "300 K": 0.134, "400 K": 0.134, "500 K": 0.135, "600 K": 0.135}, "notes_on_the_results": {"cautions": ["In cells 2 and 4, some interpolated modes away from Γ are imaginary, and are left out.", "Cell 5: It had an imaginary mode of 4.5 cm⁻¹ at Γ, and was pushed along that and relaxed again."]}}, "minimum_thermal_conductivity": {"method": "Cahill and Pohl's formula, for comparison, with the speeds of sound from Voigt's averages of VASP's r²SCAN+rVV10 elastic constants. For those a learned potential proposed how the ions follow a strain.", "known_error": "It reads high. For about 35 chalcogenides, the value at 300 K was a median 1.3 times the measured one, and 1.1 to 2.1 for eight in ten. Such cells' Young's moduli average about 14% under the measured ones, so the speeds are probably a little low.", "longitudinal_and_transverse_speeds_km_per_s": [1.93, 1.01], "at_300_k_w_per_m_k": 0.22, "at_high_temperature_w_per_m_k": 0.22}, "thermodynamics": {"method": "Our harmonic sums over the same r²SCAN+rVV10 modes of our DFT code, at constant volume.", "known_error": "They weren't checked against measurements. They leave out anharmonicity, expansion, the glass transition and the configurational entropy.", "heat_capacity_j_per_g_k": {"100 K": 0.229, "150 K": 0.268, "200 K": 0.287, "250 K": 0.297, "300 K": 0.303, "400 K": 0.309, "500 K": 0.312, "600 K": 0.314}, "vibrational_entropy_at_300_k_j_per_k_and_mole_of_atoms": 44.1, "zero_point_energy_mev_per_atom": 24.7}, "vibrations": {"method": "Our sums over the same harmonic r²SCAN+rVV10 modes and Allen–Feldman diffusivities of our DFT code, with the cells pooled. A participation ratio is 1 where all atoms share a mode's energy equally.", "known_error": "They weren't checked against measurements. In four cells of various glasses, VASP's wavenumbers agreed within about 5 cm⁻¹ (root mean square). So small a cell describes the lowest band poorly, and overstates a localised mode's participation ratio.", "columns": ["per cent of the modes", "their mean diffusivity in mm²/s", "per cent of the conductivity at 300 K", "their mean participation ratio at Γ", "per cent of the infrared intensity at Γ, by the Born charges of every cell"], "by_wavenumber_per_cm": {"0 to 20": [4.3, 0.353, 15.1, 0.42, 0.3], "20 to 40": [11.5, 0.236, 27.1, 0.5, 1.4], "40 to 60": [12.2, 0.173, 20.8, 0.48, 2.8], "60 to 80": [10.3, 0.131, 13.3, 0.45, 4.1], "80 to 100": [9.0, 0.095, 8.4, 0.39, 3.7], "100 to 120": [8.7, 0.074, 6.2, 0.33, 4.4], "120 to 140": [6.7, 0.037, 2.4, 0.24, 3.6], "140 to 160": [1.7, 0.007, 0.1, 0.09, 1.3], "160 to 180": [0.2, 0.003, 0.0, 0.03, 1.7], "180 to 200": [1.0, 0.007, 0.1, 0.05, 4.3], "200 to 220": [5.1, 0.018, 0.8, 0.12, 22.0], "220 to 240": [8.7, 0.027, 2.1, 0.18, 23.9], "240 to 260": [9.8, 0.023, 2.0, 0.19, 14.6], "260 to 280": [9.6, 0.017, 1.4, 0.14, 10.1], "280 to 300": [1.0, 0.006, 0.0, 0.06, 1.1], "300 to 320": [0.2, 0.001, 0.0, 0.02, 0.9]}}, "dielectric_response": {"method": "Perturbation theory in r²SCAN+rVV10 by our DFT code, on one shifted k-point, with the ions' part from the harmonic modes at Γ. One soft mode can dominate that part in a cell, so these are medians over every cell.", "known_error": "These weren't checked against measurements, and defect levels in a quenched cell's gap can inflate them. In 99 chalcogenide cells the electronic constant was a median 6% above that of a method in VASP, and the static one 9%. In cell 2, the program warned that the k-points may be too few for this response.", "electronic_dielectric_constant": 7.36, "static_dielectric_constant": 9.58, "mean_born_charges_e": {"As": 1.6, "Se": -0.26}}, "run_times": ["r²SCAN+rVV10 relaxation, perturbation theory with a field and Allen–Feldman sums in our DFT code, 6 runs (100 atoms): 1,160 to 2,440 s each on 16 vCPUs (AMD EPYC)."]}